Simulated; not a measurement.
{"series": "The step along [1-10] between (110) terraces, on the (5 5 -2) faces of bcc crystals", "what_changes": "the crystal", "about": "These values are gathered from the members' own records, and the series may have further members that aren't given here. A pair of members is compared in the methods that have both. The methods disagree on it if two put it in opposite orders, each by more than any stated margin, and it's otherwise too close to tell if one is within that margin. Signs are counted likewise. A percentage is null where the mean size is within the margin. Agreement between methods doesn't show that they're right.", "quantities": [{"quantity": "the step's energy, in meV/Å", "methods_and_checks": ["Single points in VASP on PBEsol's structures, each stretched to the method's own bulk lattice, at 0 K and with no reconstruction. The slabs are about 18 Å thick, with 0.3 eV of smearing. The method missed our check against 13 measured step energies: r²SCAN+rVV10 was within 20% on Cu, Ag, Pt and Pb, but far off on TiN(111) and Nb(110). Its dipoles were 28% and 76% under two measured ones."], "members": [{"member": "Mo", "r²SCAN+rVV10": 184.6, "PBEsol": 178.9, "RPBE": 148.0, "LDA": 182.9}, {"member": "Ta", "note": "In r²SCAN+rVV10, spin lowers the thinner slab by 3 meV for each period of step, so that method's values, which are without spin, aren't of its lowest state. The other methods weren't tried with spin.", "r²SCAN+rVV10": 205.3, "PBEsol": 198.5, "RPBE": 171.4, "LDA": 200.4}, {"member": "W", "r²SCAN+rVV10": 245.4, "PBEsol": 234.3, "RPBE": 203.2, "LDA": 234.3}], "agreement": {"margin": 3.0, "all methods": {"on_each_member's_sign": {"agree": 3, "disagree": 0}, "on_each_pair's_order": {"agree": 3, "disagree": 0}}, "PBEsol against r²SCAN+rVV10": {"on_each_member's_sign": {"agree": 3, "disagree": 0}, "on_each_pair's_order": {"agree": 3, "disagree": 0}, "mean_difference": -7.87, "mean_absolute_difference_as_percent_of_the_mean_size": 3.7, "mean_absolute_difference_in_changes_between_members_as_percent_of_their_mean_size": 8.9}, "RPBE against r²SCAN+rVV10": {"on_each_member's_sign": {"agree": 3, "disagree": 0}, "on_each_pair's_order": {"agree": 3, "disagree": 0}, "mean_difference": -37.6, "mean_absolute_difference_as_percent_of_the_mean_size": 17.7, "mean_absolute_difference_in_changes_between_members_as_percent_of_their_mean_size": 13.7}, "LDA against r²SCAN+rVV10": {"on_each_member's_sign": {"agree": 3, "disagree": 0}, "on_each_pair's_order": {"agree": 3, "disagree": 0}, "mean_difference": -5.9, "mean_absolute_difference_as_percent_of_the_mean_size": 2.8, "mean_absolute_difference_in_changes_between_members_as_percent_of_their_mean_size": 15.5}}}, {"quantity": "the step's dipole, in debye for each period", "methods_and_checks": ["Single points in VASP on PBEsol's structures, each stretched to the method's own bulk lattice, at 0 K and with no reconstruction. The slabs are about 18 Å thick, with 0.3 eV of smearing. The method missed our check against 13 measured step energies: r²SCAN+rVV10 was within 20% on Cu, Ag, Pt and Pb, but far off on TiN(111) and Nb(110). Its dipoles were 28% and 76% under two measured ones."], "members": [{"member": "Mo", "r²SCAN+rVV10": 0.442, "PBEsol": 0.416, "RPBE": 0.408, "LDA": 0.401}, {"member": "Ta", "note": "In r²SCAN+rVV10, spin lowers the thinner slab by 3 meV for each period of step, so that method's values, which are without spin, aren't of its lowest state. The other methods weren't tried with spin.", "r²SCAN+rVV10": 0.649, "PBEsol": 0.558, "RPBE": 0.592, "LDA": 0.508}, {"member": "W", "r²SCAN+rVV10": 0.481, "PBEsol": 0.444, "RPBE": 0.446, "LDA": 0.423}], "agreement": {"margin": 0.02, "all methods": {"on_each_member's_sign": {"agree": 3, "disagree": 0}, "on_each_pair's_order": {"agree": 3, "disagree": 0}}, "PBEsol against r²SCAN+rVV10": {"on_each_member's_sign": {"agree": 3, "disagree": 0}, "on_each_pair's_order": {"agree": 3, "disagree": 0}, "mean_difference": -0.0513, "mean_absolute_difference_as_percent_of_the_mean_size": 9.8, "mean_absolute_difference_in_changes_between_members_as_percent_of_their_mean_size": 31.4}, "RPBE against r²SCAN+rVV10": {"on_each_member's_sign": {"agree": 3, "disagree": 0}, "on_each_pair's_order": {"agree": 3, "disagree": 0}, "mean_difference": -0.042, "mean_absolute_difference_as_percent_of_the_mean_size": 8.0, "mean_absolute_difference_in_changes_between_members_as_percent_of_their_mean_size": 11.1}, "LDA against r²SCAN+rVV10": {"on_each_member's_sign": {"agree": 3, "disagree": 0}, "on_each_pair's_order": {"agree": 3, "disagree": 0}, "mean_difference": -0.08, "mean_absolute_difference_as_percent_of_the_mean_size": 15.3, "mean_absolute_difference_in_changes_between_members_as_percent_of_their_mean_size": 48.3}}}]}